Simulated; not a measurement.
{"formula": "KZnCrCl6", "space_group": "P-31c", "property": "magnetic ground state among collinear orders", "method": {"name": "r²SCAN+U+rVV10 (U = 1 eV on Cr)", "program": "dft", "known_error": "On oxides and halides with a U in our tests, it told rightly whether a magnet has a net moment or is an antiferromagnet in 158 of 184, missed measured ordered moments by 0.3 μB on average, and gave an order to 10 of 11 that really have none. Its competing phases and elements may have used any of our builds. Put on one zero, their energies agreed within 0.13 meV per atom in nine of ten, but about one magnetic run in fifty ended in another state."}, "notes": ["The moments are spins alone, and a site's is that within a sphere whose radius is about 0.4 of its atom's shortest bond.", "In our tests on five chlorides and bromides, the gap in r²SCAN with a U was up to 1.5 eV too narrow."], "caution": "Some of these results are doubtful; see the notes after them.", "structure": {"cell": {"a": 6.223, "c": 13.672}, "sites": [["K", "2b", 0, 0, 0], ["Zn", "2c", "1/3", "2/3", 0.25], ["Cr", "2d", "2/3", "1/3", 0.25], ["Cl", "12i", 0.011, 0.3719, 0.6505]], "relaxed_in": "r²SCAN+U+rVV10 (U = 1 eV on Cr)", "starting_structure": "a calculated one from the Alexandria database"}, "values": {"magnetic_order": "ferromagnetic", "kind_of_order_is_decided_in_this_method": false, "net_moment_μB_per_formula_unit": 3.0, "magnetisation_T": 0.15, "site_moments_μB": {"Cr": 2.74}, "list_of_orders": [{"order": "spins opposed in 2/3 of the Cr–Cr pairs at 6.22 Å and half at 7.72 Å", "energy_meV_per_magnetic_atom": -0.3}, {"order": "spins opposed in 2/3 of the Cr–Cr pairs at 6.22 Å and 2/3 at 7.72 Å", "energy_meV_per_magnetic_atom": -0.3}, {"order": "spins opposed in 2/3 of the Cr–Cr pairs at 6.22 Å and 1/3 at 7.72 Å", "energy_meV_per_magnetic_atom": -0.3}, {"order": "parallel spins", "energy_meV_per_magnetic_atom": 0}]}, "ground_state": {"method": "r²SCAN+U+rVV10", "program": "dft", "energy_above_hull_meV_per_atom": 20}, "notes_on_the_results": {"notes": ["By their coarse meshes of k-points, the list's energies can be several meV off.", "The lowest orders that were compared lie within 1 meV per magnetic atom of each other, so in this method the crystal would order only below about 10 K, if at all, unless other pairs of spins couple more strongly.", "The magnetic order is undecided, since the lowest states are too close to rank with confidence. One of them has opposed spins and no net moment, and the values are for another.", "No state is clearly lower than this one, of those found from seven collinear starts. The list's distances and energies, per Cr, are from rougher runs with fewer k-points, on the structure relaxed from parallel spins. With the full k-points, and relaxed only where that promised a gain, the best other state lies 0.3 meV per Cr lower. That is so slight that parallel spins are shown by convention. The gap depends on the order: in r²SCAN+U+rVV10 and on the same k-points, another state, with opposed spins and no net moment, has a gap that is 0.06 eV wider. The list leaves out further states, from 0.0 up."]}}